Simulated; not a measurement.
{"formula": "In5Ga2Sn4", "space_group": "C2/m", "property": "relaxed structure and formation energy", "method": {"name": "r²SCAN", "program": "dft", "known_error": "On alloys and other crystals with few anions or none in our tests, it missed measured formation enthalpies by 0.05 eV per atom and volumes by 1.5% on average. Its competing phases and elements may have used any of our builds. Put on one zero, their energies agreed within 0.13 meV per atom in nine of ten, but about one magnetic run in fifty ended in another state."}, "notes": ["The values with spin–orbit coupling rest on a further run, with no atom moved. All the others leave it out.", "The hull is built from a list of measured and predicted phases of these elements, in the same method. Most of those were relaxed by a learned potential and then loosely by DFT, which in a few left the potential's cell as it was.", "The states at the Fermi level are averaged over about 0.1 eV.", "A label such as In1 counts that element's sites, in the structure's order.", "The formation energy is relative to tetragonal In, α-Ga and grey Sn.", "Our list of phases has no other structure of this formula, so none was compared.", "r²SCAN puts grey tin, the reference for Sn, about 0.1 eV per atom too far below white tin, the metal (against the real difference in Mehl et al., arXiv:2010.07168). So a metal's formation energy can be about 0.1 eV too high for each Sn atom, as our fit to measured intermetallics also finds, with a wide scatter. That changes its energy above the hull only where elemental Sn is a competing phase."], "structure": {"cell": {"a": 19.847, "b": 3.241, "c": 9.012, "beta": 102.26}, "sites": [["In", "2a", 0, 0, 0], ["In", "4i", 0.3173, 0, 0.0909], ["In", "4i", 0.3734, 0, 0.7979], ["Ga", "4i", 0.0868, 0, 0.456], ["Sn", "4i", 0.2222, 0, 0.6306], ["Sn", "4i", 0.4656, 0, 0.3038]], "relaxed_in": "r²SCAN", "before_relaxation": {"source": "a calculated one from the Alexandria database", "space_group": "C2/m", "cell": {"a": 21.813, "b": 3.246, "c": 8.711, "beta": 108.37}, "sites": [["In", "2a", 0, 0, 0], ["In", "4i", 0.3177, 0, 0.0752], ["In", "4i", 0.3721, 0, 0.7809], ["Ga", "4i", 0.0842, 0, 0.4657], ["Sn", "4i", 0.2239, 0, 0.6393], ["Sn", "4i", 0.4619, 0, 0.2952]]}}, "values": {"formation_energy_eV_per_atom": 0.094, "energy_above_hull_meV_per_atom": 94, "cohesive_energy_eV_per_atom": 2.7, "band_gap_eV": 0.0, "states_at_fermi_level_per_eV_per_atom": 0.42, "unenhanced_sommerfeld_coefficient_mJ_per_K2_per_mol_of_atoms": 0.99, "density_g_per_cm3": 6.97, "volume_Å3_per_atom": 25.75, "magnetic_order": "none", "formation_energy_with_spin_orbit_eV_per_atom": 0.096, "band_gap_with_spin_orbit_eV": 0.0, "states_at_fermi_level_with_spin_orbit_per_eV_per_atom": 0.42, "dimensions_of_bonding": 3, "is_polar": false, "nearest_neighbours_Å": {"Ga–Sn": 2.81, "In–Ga": 3.04, "In–In": 3.08}, "neighbours": {"In1": "6 In (4 at 3.21 and 2 at 3.24 Å) and 4 Sn at 3.37 Å", "In2": "5 In (1 at 3.08, 2 at 3.24 and 2 at 3.25 Å) and 3 Sn (1 at 3.15 and 2 at 3.22 Å)", "In3": "2 Ga at 3.04 Å, 2 Sn at 3.06 and 3.51 Å and 5 In (1 at 3.08, 2 at 3.21 and 2 at 3.24 Å)", "Ga": "5 Sn (1 at 2.81, 2 at 2.98 and 2 at 3.06 Å), 2 In at 3.04 Å and 2 Ga at 3.24 Å", "Sn1": "1 Ga at 2.81 Å, 3 In (1 at 3.06 and 2 at 3.22 Å) and 4 Sn at 3.24 Å", "Sn2": "4 Ga (2 at 2.98 and 2 at 3.06 Å), 4 In (1 at 3.15, 2 at 3.37 and 1 at 3.51 Å) and 3 Sn (2 at 3.24 and 1 at 3.51 Å)"}, "lowest_mixture_of_other_formulas": [{"formula": "In", "share_of_atoms": 0.455}, {"formula": "Sn", "share_of_atoms": 0.364}, {"formula": "Ga", "share_of_atoms": 0.182}], "energy_above_that_mixture_meV_per_atom": 94}, "notes_on_the_results": {"notes": ["DFT reaches this structure both by itself and after a learned potential has taken the relaxation's first steps. No distortion of lower symmetry was looked for, except any that an order of spins or orbitals brings, so the crystal may be unstable against one.", "No moments survive from a start with parallel spins."]}, "run_times": {"relaxation_and_ground_state": ["The learned potential PET-MAD, first guess at the structure, which DFT may not use (11 atoms): 12 s on 4 vCPUs (Intel Xeon).", "r²SCAN single point, 3 runs (11 atoms): from 24 s (144 k-points, light settings) to 27 s (40 k-points, spin-polarised) on 4 vCPUs (Intel Xeon), summing to 78 s.", "r²SCAN single point, 2 runs (11 atoms): 9 s (144 k-points, spin-polarised, light settings) and 20 s (320 k-points) on 16 vCPUs (Intel Xeon).", "r²SCAN relaxation, 4 runs (11 atoms): from 7 s (60 k-points, 7 steps) to 19 s (160 k-points, 13 steps) on 16 vCPUs (AMD EPYC), summing to 49 s.", "r²SCAN single point with band energies (11 atoms, 192 k-points, bands at 261 k-points): 10 s on 16 vCPUs (AMD EPYC).", "r²SCAN single point with density of states (11 atoms, 80 k-points, 640-point k-mesh for the density of states): 22 s on 16 vCPUs (Intel Xeon).", "r²SCAN+SOC single point with density of states (11 atoms, 80 k-points, 640-point k-mesh for the density of states): 65 s on 16 vCPUs (Intel Xeon).", "Together these used 53 vCPU-minutes."]}}